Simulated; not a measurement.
{"fragment": "ZrI2", "formula": "ZrI2", "face": "D0₂₃-ZrAl₃(110)", "about": "Part of a network of reactions for the thermal atomic layer deposition of ZrAl3 on itself. The slab was cut from the crystal at rev-vdW-DF2's lattice (a = 4.007, c = 17.296 Å), and is 8.6 Å thick, with its lowest 57% of atoms held and Al outermost. In rev-vdW-DF2 it had the lowest surface energy of 26 endings of 5 low-index faces that aren't polar, each in its smallest cell, at chemical potentials midway between those of the film's equilibria with its two neighbouring solids. In rev-vdW-DF2's tests of this slab with Cl, CO and an adatom, a finer k-mesh than the energies' moved an energy of adsorption by up to 0.03 eV (1.9%), a wider cell (where the site was the same) by 0.01 eV (0.7%), and more held layers by 0.05 eV (3.6%), where the percentages are of those energies' mean size. The film is taken to be this form of the crystal, though it may grow in another, or be amorphous.", "method": "Plane-wave PAW DFT. rev-vdW-DF2 made the structures and vibrations, from starts that learned potentials proposed, and r²SCAN+rVV10, optB88-vdW and RPBE are single points on those structures. optB88-vdW is close kin to rev-vdW-DF2, so their agreement shows little, and RPBE has no dispersion, so it binds large fragments too weakly. A star marks what is adsorbed. Each fragment is alone in its cell on a clean face, where a film that grows is crowded and rough. Energies are electronic, with no zero-point energy unless they say so. The slab is Al66Zr18, with its lowest 48 atoms held, in a cell of 1.47 nm² by 25 Å, with a dipole correction. Its k-mesh is 2×2 shifted for structures and 3×3 shifted for energies, which are extrapolated from a Gaussian smearing of 0.2 eV. Each energy had a search for lower electronic states. rev-vdW-DF2's also tested for a magnet, and the other methods have spin only where it found one. Free molecules and solids were relaxed in rev-vdW-DF2 too, in cells and meshes of their own, and each method has one cutoff for them and the slab. Atoms count as bonded within 1.22 times the sum of their covalent radii plus 0.1 Å, and hollows of different stacking aren't told apart. Wavenumbers are with the slab held still, so by the reduced mass the stretch of a bond to one of its atoms is too low, by up to about half where that atom is much the lighter.", "search": "The learned potential PET-MAD relaxed 112 starts, which were made by docking it at random sites. It then tried 64 changes to the lowest. Another learned potential relaxed 144 more starts. DFT relaxed 4 of the proposed structures.", "known_errors": ["Against 9 binding energies of H, O and small molecules on Ru, Rh and Ir, derived from measurements, the mean absolute error was 0.33 eV (29% of the mean size) in rev-vdW-DF2, 0.49 (43%) in r²SCAN+rVV10, 0.33 (29%) in optB88-vdW and 0.29 (25%) in RPBE. In rev-vdW-DF2, all of them were too strong. RPBE's error is mostly that of NH₃ and two alkanes, which it binds too weakly or not at all. In rev-vdW-DF2, 7 differences between them of over 0.2 eV (0.61 on average) were 25% off, and 100% had the right sign. So rev-vdW-DF2 missed our pass mark (0.2 eV and 25%, with differences under 50% off and 85% right in sign). Trends between faces are barely tested. No measured case had a halogen, a precursor or a large ligand, or was on Mo or a compound.", "In all 26 whole reactions that were checked against tabulated enthalpies (of metal halides, carbonyls and RuO₄), all four methods put the way from the gaseous precursor to the film too far uphill, by a mean 1.6 to 1.9 eV a molecule (47% to 57% of the mean size). Their spread doesn't show this error, and how it's shared among the steps is unknown.", "A random 75 early fragments were searched again, about three times as hard and from another seed. In rev-vdW-DF2 that found a state over 0.1 eV lower (3% of a mean formation energy) in 6 of them, by at most 0.8 eV. The larger ones among them had had about 50 to 65 starts on PET-MAD, where later ones have 112."], "formation_energy_eV": {"reaction": "Zr(solid) + 2 HI(g) → ZrI2* + H2(g)", "rev-vdW-DF2": -4.13, "r²SCAN+rVV10": -4.47, "optB88-vdW": -4.25, "RPBE": -3.62, "range": "0.85 eV, 21% of their mean size (0.34 eV without RPBE)", "signs": "agree"}, "in_rev-vdW-DF2": {"bonded": "Zr to 5 Al; I to 1 Al (×2)", "bonds_to_the_slab_Å": {"Zr1–Al(s)": [2.78, 2.85, 2.93, 2.94, 3.06], "I2–Al(s)": [3.06], "I3–Al(s)": [3.04]}, "own_bonds_Å": {"Zr1–I2": 2.81, "Zr1–I3": 2.82}, "bader_charge_e": -0.02, "bader_charges_e": {"Zr1": 1.13, "I2": -0.57, "I3": -0.58}, "work_function_eV": {"clean": 4.21, "with_it": 4.43}, "largest_move_of_a_slab_atom_Å": 0.35, "wavenumbers_cm-1": "20 24 33 45 57 97 121 195 205", "poses_and_their_eV_above_it_on_the_structures_mesh": [["Zr to 5 Al; I to 1 Al (×2)", 0.0], ["Zr to 5 Al and 1 Zr; I to 2 Al and 1 Zr", 0.17], ["Zr to 5 Al and 1 Zr; I to 1 Al (×2)", 0.35], ["Zr to 4 Al and 1 Zr; I to 1 Al (×2)", 0.37]], "structure_Å": "Zr1 0.00 0.00 1.32; I2 0.10 2.23 3.02; I3 0.00 -2.43 2.74; Al(s) -0.04 0.02 -1.47; Al(s) -2.54 0.50 0.10; Al(s) -0.58 2.59 0.06; Al(s) 0.54 -2.57 -0.25; Al(s) 2.47 -0.49 -0.17"}, "run_times": ["a search for a fragment's poses with the learned potential PET-MAD (87 atoms): 542 s on 16 vCPUs (AMD EPYC).", "relaxations with a learned potential, and not DFT (87 atoms): 20 s on one shared H100.", "rev-vdW-DF2 relaxation of a slab, 5 runs (84 to 87 atoms): 34 to 217 s each on 16 vCPUs (AMD EPYC, Intel Xeon).", "rev-vdW-DF2 single point on a slab, with a search for lower electronic states, 3 runs (84 to 87 atoms): 63 to 301 s each on 16 vCPUs (AMD EPYC, Intel Xeon).", "r²SCAN+rVV10 single point on a slab, with a search for lower electronic states, 2 runs (84 to 87 atoms): 99 to 171 s each on 16 vCPUs (AMD EPYC, Intel Xeon).", "optB88-vdW single point on a slab, with a search for lower electronic states, 2 runs (84 to 87 atoms): 30 to 56 s each on 16 vCPUs (AMD EPYC).", "RPBE single point on a slab, with a search for lower electronic states, 2 runs (84 to 87 atoms): 22 to 31 s each on 16 vCPUs (AMD EPYC).", "rev-vdW-DF2 force constants of an adsorbate by finite differences in the DFT code (87 atoms): 210 s on 16 vCPUs (AMD EPYC)."]}